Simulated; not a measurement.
{"material": "Re₃B on GaN(10-10)", "family": "contacts to nitride semiconductors", "design": {"semiconductor": "GaN", "face": "(10-10)", "contact": "Re3B"}, "name": "Re₃B on GaN(10-10)", "semiconductor": "GaN", "semiconductor_face": "(10-10)", "contact": "Re3B", "contact_structure": "relaxed from COD 1511311", "contact_space_group": "Cmcm", "spin": "none, so any magnetic order is left out", "terminating_element": null, "segregated_element": null, "method": "Periodic cells of alternating semiconductor and contact, each with two interfaces and its own orientation of the contact, which takes the strain. The learned potential PET-MAD chose each cell's endings and arrangement. Our DFT code then relaxed all but the semiconductor's middle in r²SCAN (PAW, 480 eV). A barrier joins r²SCAN's Fermi level to the bulk's HSE06 band edges through the electrostatic potential in that middle, with spin–orbit coupling in the valence edge. It and the interface energy are means of the cell's two interfaces. The interface energy is against the bulk semiconductor and the strained contact, whose strain energy is the learned potential's, at the chemical potentials given, which are in the middle of any range that is left free, and against the pure element for any added atoms. That with no reservoir has each cell at the potentials that favour it least, of those that the two crystals allow. A relaxation has settled once its forces are under 0.12 eV/Å and the next step promises under 0.03 eV, or once they are under 0.35 eV/Å and two steps have gained under 0.03 eV.", "check_against_measurements": {"summary": "This method failed its comparison with measurements on such contacts. Against published electron barriers of 13 contacts on GaN and AlN, it was 1.16 eV off (root mean square), though studies of n-type and p-type layers differ by more than that among themselves. Within one study, the difference between two contacts was 1.00 eV off, which is worse than the 0.42 eV of predicting none. AlGaN₂, BN, most compounds and interface energies are unchecked. That comparison came before the search was made to favour stoichiometric faces, and a rerun of most of its cases was still worse than predicting none. The calculated gaps of GaN and AlN are 3.15 and 5.61 eV, against a measured 3.43 (Liu et al., MRS Proceedings) and 6.02 (Physical Review B 82, 075208, 2010). So these values are this method's, and aren't known to be a real contact's.", "properties": {}}, "notes": ["with one cell, the barrier is that of the arrangement found, and another search could give a different one", "every interface is clean and at 0 K; the search lets the outer 3 to 4 Å of each crystal mix, which for a reactive metal can take up most or all of the contact, as that may be only 11 Å thick", "the search is short and can miss the lowest arrangement, and the barriers have no image lowering or band bending", "the k-mesh is shifted to leave out the zone's centre, so states at a band's very edge aren't sampled; a negative barrier means that the Fermi level lies in the band, and its size is rough", "VASP supplied the band edges' small steps from the k-mesh to the true extrema, and the spin–orbit shift", "in choosing the cells, any more or less N than a stoichiometric face has was priced at whichever end of the semiconductor's range of chemical potentials favours it least"], "electron_barrier_eV": 0.91, "hole_barrier_eV": 2.24, "hse06_band_gap_eV": 3.15, "interface_energy_J_per_m2": 2.85, "interface_energy_with_no_reservoir_J_per_m2": 3.03, "values_are": "means over the cells", "cells_without_a_result": 0, "barrier_standard_error_eV": 0.27, "barrier_standard_error_is": "from the 0.27 eV by which such a contact's cells usually scatter", "chemical_potentials_against_the_elements_eV": {"Ga": -0.65, "N": -0.65, "Re": -0.15, "B": -0.45}, "cells": [{"contact_face": "(001)", "contact_strains_percent": [0.7, -2.8], "area_angstrom2": 66.2, "formula": "B25Ga64N64Re65", "electron_barrier_eV": 0.91, "hole_barrier_eV": 2.24, "interface_energy_J_per_m2": 2.85, "rough_electron_barriers_at_the_semiconductors_upper_and_lower_faces_from_the_field_in_its_middle_eV": [1.01, 0.81], "k_mesh": [4, 4, 1], "largest_force_eV_per_angstrom": 0.078, "relaxation_settled": true, "thickest_mixed_layer_angstrom": 0.0, "contact_atoms": 90, "contact_atoms_over_3.6_angstrom_from_the_semiconductors": 63, "structure_from_the_learned_potential": {"lattice_angstrom": [[-6.377, 0.0, 0.0], [-3.188, -10.388, 0.0], [1.889, 0.232, 39.011]], "species": ["Re", "Re", "Re", "Re", "Re", "Re", "Re", "Re", "Re", "Re", "B", "B", "Re", "Re", "B", "Re", "Re", "Re", "B", "B", "N", "Ga", "N", "Ga", "Ga", "Ga", "N", "N", "Ga", "N", "N", "Ga", "Ga", "N", "N", "Ga", "N", "N", "Ga", "Ga", "Ga", "N", "Ga", "N", "N", "N", "N", "N", "Ga", "Ga", "Ga", "Ga", "Ga", "N", "Ga", "N", "Ga", "N", "Ga", "N", "Ga", "N", "Ga", "N", "Ga", "N", "Ga", "N", "Ga", "N", "Ga", "N", "Ga", "N", "Ga", "N", "Ga", "N", "Ga", "N", "Ga", "N", "Ga", "N", "Ga", "N", "Ga", "N", "Ga", "N", "Ga", "N", "Ga", "N", "Ga", "N", "Ga", "N", "Ga", "N", "Ga", "N", "Ga", "N", "Ga", "N", "Ga", "N", "Ga", "N", "Ga", "N", "Ga", "N", "Ga", "N", "Ga", "Ga", "Ga", "Ga", "N", "N", "N", "N", "Ga", "N", "Ga", "N", "N", "Ga", "Ga", "N", "Ga", "N", "Ga", "N", "Ga", "N", "N", "Ga", "Ga", "N", "N", "N", "Ga", "N", "Ga", "Ga", "B", "Re", "Re", "Re", "Re", "B", "Re", "B", "B", "B", "Re", "Re", "Re", "Re", "Re", "Re", "Re", "Re", "Re", "Re", "B", "B", "B", "B", "B", "Re", "Re", "Re", "Re", "Re", "Re", "Re", "Re", "Re", "Re", "Re", "Re", "Re", "Re", "Re", "B", "B", "B", "B", "B", "Re", "Re", "Re", "Re", "Re", "Re", "Re", "Re", "Re", "Re", "Re", "Re", "Re", "Re", "Re", "B", "B", "B", "B", "B", "Re", "Re", "Re", "Re", "Re"], "cartesian_positions_angstrom": [[-5.47, -5.298, -14.509], [-3.604, -7.448, -14.503], [-1.04, -3.207, -14.453], [-8.079, -9.456, -14.445], [-2.942, -1.172, -14.391], [-1.8, -5.753, -13.448], [-6.099, -7.91, -13.404], [-3.7, -3.61, -13.383], [-5.528, -1.579, -13.35], [-4.153, -9.775, -13.029], [-6.328, -6.111, -12.482], [-1.916, -3.93, -12.305], [-6.61, -10.169, -12.315], [-4.199, -6.084, -12.276], [-8.656, -10.126, -12.219], [-6.165, -4.06, -12.23], [-1.566, -1.834, -12.152], [-8.559, -7.953, -12.137], [-4.503, -8.102, -11.622], [-5.104, -2.425, -11.36], [-4.725, -7.361, -10.33], [-7.934, -5.203, -10.246], [-8.019, -7.185, -10.222], [-4.757, -10.33, -10.161], [-4.799, -4.919, -10.115], [-4.776, 0.039, -10.062], [-1.6, -1.908, -10.081], [-4.805, -1.95, -10.026], [-6.401, -7.78, -9.31], [-3.143, -4.544, -9.22], [-6.348, -9.73, -9.191], [-3.169, -7.808, -9.194], [-3.154, -2.583, -9.179], [-3.188, -9.764, -9.162], [-6.408, -4.584, -9.127], [-6.449, -2.615, -9.127], [-6.37, -7.171, -7.434], [-3.194, -7.148, -7.388], [-3.178, -5.196, -7.356], [-3.176, 0.002, -7.336], [-6.383, -0.012, -7.324], [-3.189, -1.958, -7.352], [-6.382, -5.227, -7.303], [-6.389, -1.965, -7.324], [-4.774, -4.561, -6.445], [-7.968, -9.75, -6.444], [-4.781, -9.745, -6.429], [-1.6, -4.561, -6.428], [-7.964, -7.796, -6.458], [-4.788, -7.793, -6.453], [-4.782, -2.603, -6.424], [-1.604, -2.604, -6.406], [-1.596, -5.2, -4.582], [-7.969, -7.155, -4.623], [-4.779, -5.196, -4.589], [-4.785, -7.152, -4.619], [-7.97, -10.385, -4.59], [-4.782, -1.955, -4.602], [-4.783, -10.384, -4.583], [-1.597, -1.952, -4.593], [-3.188, -7.789, -3.682], [-3.188, -9.746, -3.682], [-6.377, -7.789, -3.682], [-6.377, -9.746, -3.682], [-6.377, -2.595, -3.682], [-6.377, -4.552, -3.682], [-3.188, -2.595, -3.682], [-3.188, -4.552, -3.682], [-6.377, -5.192, -1.841], [-6.377, -7.148, -1.841], [-3.188, -5.192, -1.841], [-3.188, -7.148, -1.841], [-6.377, -10.386, -1.841], [-3.188, -1.955, -1.841], [-3.188, -10.386, -1.841], [-6.377, -1.955, -1.841], [-7.971, -7.789, -0.92], [-7.971, -9.746, -0.92], [-4.783, -7.789, -0.92], [-4.783, -9.746, -0.92], [-4.783, -2.595, -0.92], [-4.783, -4.552, -0.92], [-1.594, -2.595, -0.92], [-1.594, -4.552, -0.92], [-4.783, -5.192, 0.92], [-4.783, -7.148, 0.92], [-1.594, -5.192, 0.92], [-7.971, -7.148, 0.92], [-4.783, -10.386, 0.92], [-1.594, -1.955, 0.92], [-7.971, -10.386, 0.92], [-4.783, -1.955, 0.92], [-6.377, -7.789, 1.841], [-6.377, -9.746, 1.841], [-3.188, -7.789, 1.841], [-3.188, -9.746, 1.841], [-3.188, -2.595, 1.841], [-3.188, -4.552, 1.841], [-6.377, -2.595, 1.841], [-6.377, -4.552, 1.841], [-3.188, -5.192, 3.682], [-3.188, -7.148, 3.682], [-6.377, -5.192, 3.682], [-6.377, -7.148, 3.682], [-3.188, -10.386, 3.682], [-6.377, -1.955, 3.682], [-6.377, -10.386, 3.682], [-3.188, -1.955, 3.682], [-4.782, -7.785, 4.588], [-4.785, -9.74, 4.596], [-7.974, -7.786, 4.597], [-7.971, -9.744, 4.604], [-1.596, -2.601, 4.581], [-1.591, -4.557, 4.613], [-4.778, -2.594, 4.59], [-4.782, -4.549, 4.607], [-1.605, 0.002, 6.414], [-4.786, 0.004, 6.43], [-4.775, -5.189, 6.438], [-7.959, -5.199, 6.45], [-1.597, -1.954, 6.42], [-4.785, -7.143, 6.433], [-4.767, -1.954, 6.444], [-7.988, -7.153, 6.454], [-6.38, -2.619, 7.292], [-3.203, -9.736, 7.338], [-6.376, -7.781, 7.332], [-3.175, -4.556, 7.37], [-6.381, -9.74, 7.361], [-3.213, -7.784, 7.363], [-3.168, -2.6, 7.354], [-6.363, -4.563, 7.389], [-0.064, -0.014, 9.135], [-6.408, -1.952, 9.11], [-3.174, 0.002, 9.183], [-6.391, -7.112, 9.164], [-3.209, -5.182, 9.205], [-3.128, -1.931, 9.212], [-3.259, -7.156, 9.242], [-6.3, -5.15, 9.265], [-4.784, -2.471, 10.04], [-8.005, -9.765, 10.068], [-4.792, -9.723, 10.106], [-4.706, -4.425, 10.124], [-8.002, -7.732, 10.117], [-1.586, -4.58, 10.156], [-4.877, -7.76, 10.194], [-1.546, -2.573, 10.202], [-8.274, -10.308, 11.386], [-1.764, -5.351, 11.99], [-4.85, -9.816, 12.155], [-4.244, -3.896, 12.204], [-6.122, -1.686, 12.214], [-1.879, -1.516, 12.306], [-6.75, -7.822, 12.385], [-2.517, -7.372, 12.443], [-3.749, -6.008, 12.477], [-6.361, -3.828, 12.478], [-8.753, -9.549, 13.334], [-3.716, -1.3, 13.345], [-5.973, -5.655, 13.496], [-1.805, -3.304, 13.481], [-4.319, -7.719, 13.57], [-6.23, -9.298, 14.521], [-1.051, -0.852, 14.466], [-5.475, -2.968, 14.47], [-3.493, -5.077, 14.535], [-8.052, -7.134, 14.594], [-2.713, -0.498, 15.99], [-5.238, -4.676, 15.863], [-7.827, -8.819, 16.004], [-7.181, -2.569, 15.871], [-3.362, -6.769, 15.982], [-7.452, -4.752, 15.802], [-3.668, -8.935, 15.839], [-3.041, -2.633, 15.759], [-5.575, -6.856, 15.856], [-4.94, -0.598, 15.704], [-5.397, -2.888, 17.204], [-7.931, -7.016, 17.285], [-0.916, -0.813, 17.235], [-3.478, -4.949, 17.235], [-6.012, -9.107, 17.277], [-3.535, -1.244, 18.152], [-6.067, -5.382, 18.174], [-8.619, -9.556, 18.165], [-1.611, -3.325, 18.145], [-4.152, -7.47, 18.177], [-6.253, -3.648, 19.541], [-2.412, -7.817, 19.545], [-1.795, -1.588, 19.52], [-4.337, -5.729, 19.562], [-6.879, -9.895, 19.534], [-4.648, -9.796, 19.544], [-4.03, -3.541, 19.52], [-6.562, -7.706, 19.552], [-5.938, -1.473, 19.527], [-2.115, -5.62, 19.533], [-3.535, -1.246, 20.918], [-6.087, -5.395, 20.92], [-8.623, -9.564, 20.921], [-1.622, -3.322, 20.901], [-4.159, -7.488, 20.927], [-5.387, -2.869, 21.828], [-7.933, -7.031, 21.817], [-0.92, -0.808, 21.846], [-3.485, -4.956, 21.812], [-6.01, -9.117, 21.83], [-2.719, -0.509, 23.143], [-5.292, -4.675, 23.115], [-7.827, -8.848, 23.064], [-7.185, -2.595, 23.114], [-3.381, -6.78, 23.092], [-7.516, -4.744, 23.285], [-3.65, -8.964, 23.298], [-3.012, -2.671, 23.278], [-5.583, -6.853, 23.258], [-4.944, -0.61, 23.296]]}, "structure_relaxed_in_r2scan": {"lattice_angstrom": [[-6.377, 0.0, 0.0], [-3.188, -10.388, 0.0], [1.848, 0.189, 39.077]], "species": ["Re", "Re", "Re", "Re", "Re", "Re", "Re", "Re", "Re", "Re", "B", "B", "Re", "Re", "B", "Re", "Re", "Re", "B", "B", "N", "Ga", "N", "Ga", "Ga", "Ga", "N", "N", "Ga", "N", "N", "Ga", "Ga", "N", "N", "Ga", "N", "N", "Ga", "Ga", "Ga", "N", "Ga", "N", "N", "N", "N", "N", "Ga", "Ga", "Ga", "Ga", "Ga", "N", "Ga", "N", "Ga", "N", "Ga", "N", "Ga", "N", "Ga", "N", "Ga", "N", "Ga", "N", "Ga", "N", "Ga", "N", "Ga", "N", "Ga", "N", "Ga", "N", "Ga", "N", "Ga", "N", "Ga", "N", "Ga", "N", "Ga", "N", "Ga", "N", "Ga", "N", "Ga", "N", "Ga", "N", "Ga", "N", "Ga", "N", "Ga", "N", "Ga", "N", "Ga", "N", "Ga", "N", "Ga", "N", "Ga", "N", "Ga", "N", "Ga", "N", "Ga", "Ga", "Ga", "Ga", "N", "N", "N", "N", "Ga", "N", "Ga", "N", "N", "Ga", "Ga", "N", "Ga", "N", "Ga", "N", "Ga", "N", "N", "Ga", "Ga", "N", "N", "N", "Ga", "N", "Ga", "Ga", "B", "Re", "Re", "Re", "Re", "B", "Re", "B", "B", "B", "Re", "Re", "Re", "Re", "Re", "Re", "Re", "Re", "Re", "Re", "B", "B", "B", "B", "B", "Re", "Re", "Re", "Re", "Re", "Re", "Re", "Re", "Re", "Re", "Re", "Re", "Re", "Re", "Re", "B", "B", "B", "B", "B", "Re", "Re", "Re", "Re", "Re", "Re", "Re", "Re", "Re", "Re", "Re", "Re", "Re", "Re", "Re", "B", "B", "B", "B", "B", "Re", "Re", "Re", "Re", "Re"], "cartesian_positions_angstrom": [[-5.448, -5.337, -14.503], [-3.553, -7.465, -14.514], [-1.04, -3.207, -14.488], [-8.077, -9.471, -14.505], [-2.918, -1.174, -14.414], [-1.754, -5.754, -13.506], [-6.102, -7.886, -13.494], [-3.661, -3.656, -13.404], [-5.485, -1.573, -13.379], [-4.111, -9.788, -13.146], [-6.304, -6.118, -12.477], [-1.887, -3.913, -12.303], [-6.559, -10.128, -12.339], [-4.161, -6.076, -12.297], [-8.615, -10.106, -12.268], [-6.132, -4.05, -12.272], [-1.518, -1.803, -12.168], [-8.499, -7.924, -12.22], [-4.528, -8.123, -11.662], [-5.113, -2.471, -11.341], [-4.721, -7.409, -10.37], [-7.931, -5.169, -10.266], [-8.015, -7.165, -10.229], [-4.781, -10.333, -10.144], [-4.836, -4.823, -10.164], [-4.715, 0.008, -10.106], [-1.595, -1.898, -10.085], [-4.806, -1.968, -10.013], [-6.395, -7.759, -9.322], [-3.16, -4.528, -9.228], [-6.339, -9.697, -9.141], [-3.155, -7.81, -9.232], [-3.152, -2.574, -9.181], [-3.157, -9.768, -9.2], [-6.42, -4.561, -9.092], [-6.446, -2.611, -9.124], [-6.368, -7.155, -7.426], [-3.197, -7.148, -7.404], [-3.184, -5.191, -7.384], [-3.171, 0.016, -7.327], [-6.373, 0.001, -7.354], [-3.188, -1.945, -7.343], [-6.385, -5.211, -7.303], [-6.392, -1.949, -7.314], [-4.77, -4.555, -6.435], [-7.97, -9.741, -6.437], [-4.766, -9.739, -6.425], [-1.613, -4.557, -6.419], [-7.965, -7.789, -6.474], [-4.786, -7.788, -6.465], [-4.783, -2.599, -6.431], [-1.606, -2.601, -6.411], [-1.6, -5.199, -4.59], [-7.97, -7.155, -4.621], [-4.778, -5.194, -4.596], [-4.784, -7.15, -4.616], [-7.972, -10.383, -4.597], [-4.782, -1.953, -4.597], [-4.78, -10.383, -4.591], [-1.597, -1.95, -4.586], [-3.188, -7.789, -3.682], [-3.188, -9.746, -3.682], [-6.377, -7.789, -3.682], [-6.377, -9.746, -3.682], [-6.377, -2.595, -3.682], [-6.377, -4.552, -3.682], [-3.188, -2.595, -3.682], [-3.188, -4.552, -3.682], [-6.377, -5.192, -1.841], [-6.377, -7.148, -1.841], [-3.188, -5.192, -1.841], [-3.188, -7.148, -1.841], [-6.377, -10.386, -1.841], [-3.188, -1.955, -1.841], [-3.188, -10.386, -1.841], [-6.377, -1.955, -1.841], [-7.971, -7.789, -0.92], [-7.971, -9.746, -0.92], [-4.783, -7.789, -0.92], [-4.783, -9.746, -0.92], [-4.783, -2.595, -0.92], [-4.783, -4.552, -0.92], [-1.594, -2.595, -0.92], [-1.594, -4.552, -0.92], [-4.783, -5.192, 0.92], [-4.783, -7.148, 0.92], [-1.594, -5.192, 0.92], [-7.971, -7.148, 0.92], [-4.783, -10.386, 0.92], [-1.594, -1.955, 0.92], [-7.971, -10.386, 0.92], [-4.783, -1.955, 0.92], [-6.377, -7.789, 1.841], [-6.377, -9.746, 1.841], [-3.188, -7.789, 1.841], [-3.188, -9.746, 1.841], [-3.188, -2.595, 1.841], [-3.188, -4.552, 1.841], [-6.377, -2.595, 1.841], [-6.377, -4.552, 1.841], [-3.188, -5.192, 3.682], [-3.188, -7.148, 3.682], [-6.377, -5.192, 3.682], [-6.377, -7.148, 3.682], [-3.188, -10.386, 3.682], [-6.377, -1.955, 3.682], [-6.377, -10.386, 3.682], [-3.188, -1.955, 3.682], [-4.78, -7.785, 4.596], [-4.786, -9.74, 4.589], [-7.976, -7.786, 4.605], [-7.971, -9.743, 4.598], [-1.6, -2.602, 4.588], [-1.592, -4.558, 4.609], [-4.777, -2.595, 4.597], [-4.782, -4.551, 4.606], [-1.611, 0.004, 6.42], [-4.789, 0.006, 6.437], [-4.777, -5.184, 6.454], [-7.962, -5.193, 6.462], [-1.614, -1.95, 6.41], [-4.782, -7.137, 6.429], [-4.77, -1.951, 6.434], [-7.991, -7.147, 6.451], [-6.39, -2.61, 7.29], [-3.208, -9.723, 7.328], [-6.376, -7.771, 7.336], [-3.176, -4.556, 7.382], [-6.385, -9.732, 7.355], [-3.214, -7.772, 7.384], [-3.18, -2.598, 7.377], [-6.367, -4.552, 7.389], [-0.068, -0.015, 9.131], [-6.434, -1.94, 9.075], [-3.183, -0.007, 9.187], [-6.386, -7.092, 9.146], [-3.186, -5.178, 9.243], [-3.156, -1.936, 9.218], [-3.25, -7.15, 9.264], [-6.308, -5.134, 9.283], [-4.841, -2.439, 10.077], [-8.014, -9.785, 10.055], [-4.797, -9.729, 10.102], [-4.697, -4.408, 10.14], [-7.98, -7.759, 10.121], [-1.577, -4.58, 10.196], [-4.896, -7.778, 10.195], [-1.546, -2.56, 10.214], [-8.257, -10.348, 11.386], [-1.774, -5.382, 12.094], [-4.812, -9.83, 12.169], [-4.246, -3.935, 12.226], [-6.067, -1.682, 12.28], [-1.864, -1.54, 12.308], [-6.764, -7.929, 12.401], [-2.522, -7.41, 12.454], [-3.798, -6.038, 12.486], [-6.349, -3.841, 12.473], [-8.739, -9.571, 13.363], [-3.709, -1.357, 13.396], [-6.008, -5.677, 13.486], [-1.775, -3.343, 13.52], [-4.335, -7.75, 13.595], [-6.209, -9.326, 14.584], [-1.071, -0.887, 14.5], [-5.469, -3.053, 14.504], [-3.502, -5.124, 14.55], [-8.043, -7.174, 14.63], [-2.695, -0.513, 16.043], [-5.185, -4.68, 15.979], [-7.804, -8.86, 16.057], [-7.134, -2.573, 15.931], [-3.314, -6.77, 16.06], [-7.413, -4.749, 15.801], [-3.646, -8.937, 15.838], [-3.003, -2.653, 15.802], [-5.533, -6.866, 15.862], [-4.94, -0.638, 15.749], [-5.328, -2.873, 17.24], [-7.855, -7.025, 17.292], [-0.863, -0.812, 17.253], [-3.387, -4.932, 17.263], [-5.946, -9.088, 17.298], [-3.495, -1.244, 18.194], [-6.013, -5.399, 18.203], [-8.584, -9.577, 18.214], [-1.553, -3.337, 18.186], [-4.101, -7.484, 18.23], [-6.231, -3.696, 19.592], [-2.386, -7.851, 19.593], [-1.786, -1.626, 19.563], [-4.311, -5.759, 19.599], [-6.864, -9.915, 19.585], [-4.616, -9.831, 19.564], [-3.988, -3.576, 19.552], [-6.522, -7.735, 19.584], [-5.914, -1.513, 19.569], [-2.07, -5.658, 19.554], [-3.508, -1.261, 20.94], [-6.045, -5.417, 20.95], [-8.593, -9.596, 20.943], [-1.58, -3.345, 20.94], [-4.121, -7.505, 20.949], [-5.333, -2.861, 21.865], [-7.88, -7.032, 21.853], [-0.891, -0.82, 21.876], [-3.429, -4.959, 21.855], [-5.942, -9.108, 21.858], [-2.722, -0.538, 23.142], [-5.26, -4.682, 23.119], [-7.813, -8.881, 23.056], [-7.162, -2.612, 23.116], [-3.342, -6.798, 23.1], [-7.508, -4.76, 23.334], [-3.644, -8.985, 23.334], [-3.007, -2.692, 23.34], [-5.564, -6.868, 23.315], [-4.949, -0.652, 23.379]]}}], "notes_on_the_results": {"notes": ["the search could add or remove atoms at the chemical potentials given, as if from a reservoir, and the interface energy includes what that gained; had the two crystals been their only source, with pure elements left over, the same cells would give 3.03 J/m², or less if those elements reacted in turn"]}, "run_times": ["structure search with the learned potential PET-MAD, 3 runs (156 to 218 atoms): 733 to 1,268 s each on 16 vCPUs (AMD EPYC).", "r²SCAN relaxation in our DFT code (218 atoms): 526 s on 16 vCPUs (AMD EPYC).", "r²SCAN single point in our DFT code (218 atoms): 571 s on 60 vCPUs (AMD EPYC)."]}